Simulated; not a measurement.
{"material": "amorphous SiO₂/largely crystalline HfO₂ with an oxide layer of 50% Hg and 50% Mo", "family": "dipole layers between amorphous silica and largely crystalline hafnia", "design": {"dopant": "Mo", "codopant": "Hg", "share": 50}, "added_cations_1e14_per_cm2": {"Hg": 3.63, "Mo": 3.63}, "method": "Learned potentials made this structure. NEP89 quenched the two films, and PET-MAD relaxed them, and then, with every mass set to 25 u, melted the middle of the stack at 5000 K, held it at 3200 K for 4.5 ps, cooled it to 1400 K in 9 ps and then to 100 K, and relaxed it. r²SCAN at 500 eV (PAW, Γ point, dipole correction) then relaxed it for up to 12 steps, towards 0.12 eV/Å. Atoms tagged 0 stayed where the potentials put them, and those tagged 2 moved as one body. The undoped stacks' and crystalline oxides' values were calculated beforehand in the DFT code, with the same PAW files. A threshold shift is the vacuum step of a blank, which is the same stack with a layer of HfO₂, less this stack's.", "check_against_measurements": "This method missed its check: for six elements, differences between mean shifts were 0.32 V off, where 0.25 was allowed and predicting no change gives 0.44. That supports a large change's direction, and not its size. The other quantities are unchecked. No measured shift was compared for Hg. No measured shift was compared for Mo.", "limits": "There is no silicon channel, gate metal or fixed charge, and the layer was put at the interface by hand. The potentials have no explicit long-range electrostatics. PET-MAD's energies favour large dipoles more than r²SCAN's do, so it probably exaggerates differences between layers. The slab's free faces can set its gap. The melt's height is fixed by an assumed volume for each oxide, which the added thickness mostly repeats.", "note": "This is one small glass. Its step scatters from glass to glass by 0.6 to 1.2 V, depending on the layer, so only the mean of many is a prediction. A state's shares are as the DFT code divides it among the atoms, and another division would give other shares.", "zero_of_the_shifts": "The blank only adds HfO₂ to HfO₂, which should shift nothing, yet its vacuum step lies 0.26 ± 0.05 V from that of the stack with no layer, for an unknown cause. So the zero of these shifts is unsure by about that much, and those from the blank were mostly more negative than the measured ones.", "threshold_shift_of_all_cells_V": {"mean": -0.669, "standard_error": 0.073, "cells": 98, "mean_from_the_stack_with_no_layer": -0.416}, "r2SCAN": {"vacuum_step_hafnia_less_silica_eV": -2.046, "slab_gap_eV": 1.199, "highest_filled_state_shares": {"Si": 0.03, "O": 0.93, "Hf": 0.0, "Hg": 0.03, "Mo": 0.0}, "lowest_empty_state_shares": {"Si": 0.0, "O": 0.36, "Hf": 0.04, "Hg": 0.0, "Mo": 0.6}, "threshold_shift_V": 0.566, "largest_force_left_eV_per_angstrom": 0.115, "dopants": {"Hg": {"effective_coordination_number": 2.92, "oxygen_bond_angstrom": 2.149, "share_of_its_oxygens_on_Si": 0.67, "share_of_its_oxygens_on_Hf": 0.22}, "Mo": {"effective_coordination_number": 4.45, "oxygen_bond_angstrom": 1.818, "share_of_its_oxygens_on_Si": 0.32, "share_of_its_oxygens_on_Hf": 0.47}}, "Si_O_Si_bridges": 41, "oxygens_on_one_Si": 14, "O_O_bonds": 0}, "structure_from_the_learned_potentials": {"cell_angstrom": [10.5, 10.5, 30.0], "elements": "Si O Si O O O O O O Si O O Si O O O Si O O O Si O O O Si O O O O O Si O Si Si Si Si Si Si O O O O O Si Si O O O Si O O Si O Si Si O O Si O Si O O O O Si O O O O O Si O O Hf O O O O O O O O Hf Hf O Hf O O Hf O O O O O O O O O Hf Hf Hf Hf Hf Hf Hf O Hf O O O O O Hf Hf Hf Hf O O O Hf O O O Hf O O O Hf O O O O O Hf Hf O O O O Hf O Hf O O O Hg O O O O O O O Mo Hg O Hg O O O Mo O O Mo Mo O Hg O", "tags": "001010011000010001111111000001010000111000110110110101100110010001101110211221221112112121212112221212111221111211212211222211222212122112121221111111111111111111111111", "positions_angstrom": [[4.132, 8.754, 5.997], [2.688, 8.373, 5.295], [9.043, 7.452, 11.368], [7.721, 10.191, 6.358], [8.061, 7.357, 12.651], [3.812, 10.216, 6.604], [1.936, 1.716, 6.115], [3.845, 3.037, 10.192], [5.605, 8.935, 11.077], [5.612, 3.394, 6.708], [0.353, 2.418, 8.205], [10.269, 0.332, 6.711], [8.254, 7.881, 8.532], [9.047, 2.704, 10.362], [8.756, 3.938, 7.967], [3.432, 5.638, 8.415], [9.342, 2.672, 8.798], [3.229, 9.406, 12.116], [1.655, 6.179, 12.69], [6.482, 2.954, 10.848], [4.1, 8.317, 11.276], [5.236, 5.099, 10.708], [8.398, 1.832, 12.642], [1.546, 6.103, 10.028], [0.407, 1.832, 6.666], [3.043, 1.366, 8.384], [9.001, 9.326, 8.515], [4.945, 4.82, 6.285], [0.233, 7.231, 5.616], [9.869, 6.079, 11.342], [9.237, 6.753, 6.055], [3.406, 7.974, 9.859], [8.638, 3.799, 6.34], [2.546, 6.866, 9.04], [3.883, 5.871, 6.86], [1.753, 7.31, 6.142], [0.91, 5.523, 11.416], [7.773, 2.045, 11.145], [7.271, 0.527, 10.7], [9.83, 2.774, 5.839], [2.514, 5.866, 5.965], [5.71, 3.415, 8.313], [2.144, 1.003, 10.949], [9.06, 1.17, 16.642], [7.04, 8.724, 6.139], [1.07, 4.524, 14.771], [0.024, 1.409, 20.312], [8.46, 1.379, 8.32], [5.321, 3.662, 9.931], [9.991, 8.743, 11.519], [4.424, 7.41, 6.885], [7.574, 6.267, 13.733], [5.634, 8.903, 5.334], [4.887, 5.537, 12.263], [2.357, 0.242, 12.387], [9.16, 6.843, 7.678], [8.917, 5.226, 5.627], [3.347, 1.522, 9.952], [8.073, 7.439, 10.048], [3.354, 1.25, 6.816], [6.888, 8.104, 7.66], [0.795, 3.927, 11.593], [7.098, 3.296, 6.043], [4.581, 2.198, 6.304], [8.854, 0.055, 7.47], [4.658, 0.631, 10.27], [5.701, 0.512, 12.767], [1.863, 7.658, 7.762], [6.214, 5.596, 13.206], [4.312, 7.041, 12.19], [5.81, 0.022, 11.204], [8.114, 7.74, 5.392], [9.143, 1.528, 24.651], [6.825, 1.42, 19.291], [6.868, 8.697, 17.336], [6.334, 1.526, 24.701], [9.144, 5.031, 24.648], [8.088, 8.408, 21.094], [1.404, 3.277, 22.889], [3.9, 8.527, 24.652], [5.58, 6.885, 19.07], [10.411, 1.026, 17.535], [1.617, 8.351, 18.94], [10.438, 10.275, 24.278], [6.331, 10.088, 15.019], [4.254, 3.133, 20.543], [3.894, 1.533, 24.647], [2.704, 5.061, 21.072], [7.772, 1.528, 23.178], [5.302, 8.57, 20.935], [3.936, 6.776, 22.692], [5.023, 2.161, 15.454], [9.15, 8.529, 24.652], [2.467, 10.219, 19.089], [5.511, 10.258, 19.082], [3.892, 5.031, 24.652], [6.333, 5.026, 24.702], [3.929, 3.284, 22.692], [6.769, 5.137, 19.183], [5.188, 6.778, 24.278], [6.73, 8.547, 19.487], [2.523, 5.029, 23.176], [9.437, 3.238, 20.551], [9.401, 6.725, 20.55], [4.222, 6.835, 20.586], [6.654, 3.278, 22.888], [10.441, 6.778, 24.273], [1.174, 8.679, 17.118], [8.083, 6.752, 19.06], [8.083, 1.558, 21.044], [2.814, 6.682, 19.086], [9.18, 3.276, 22.694], [1.489, 1.483, 18.678], [4.223, 3.437, 17.054], [7.771, 5.028, 23.178], [4.064, 10.308, 20.53], [9.183, 10.276, 22.694], [1.085, 5.028, 24.699], [5.316, 2.783, 18.801], [9.415, 10.274, 20.653], [1.084, 1.527, 24.705], [6.341, 8.529, 24.703], [6.658, 10.277, 22.886], [5.184, 3.278, 24.276], [3.098, 4.152, 18.828], [5.303, 4.935, 20.624], [6.659, 6.779, 22.891], [5.191, 10.276, 24.276], [1.408, 10.278, 22.89], [3.934, 10.274, 22.695], [0.659, 3.515, 19.044], [9.184, 6.779, 22.692], [2.777, 1.68, 20.75], [2.527, 8.529, 23.178], [2.52, 1.528, 23.178], [8.005, 3.348, 19.173], [8.107, 5.075, 21.027], [1.41, 6.78, 22.884], [0.012, 8.617, 20.179], [10.434, 3.276, 24.278], [3.565, 4.656, 15.738], [7.776, 8.528, 23.179], [1.091, 8.526, 24.701], [2.8, 8.485, 20.972], [5.353, 1.489, 20.937], [7.687, 3.762, 16.148], [9.136, 2.359, 15.544], [3.817, 10.125, 15.167], [8.072, 10.166, 19.265], [0.43, 6.378, 18.946], [8.527, 5.124, 14.3], [1.13, 10.41, 13.384], [7.404, 7.392, 15.013], [1.592, 5.068, 19.547], [9.878, 3.766, 13.19], [7.625, 1.299, 17.382], [9.379, 10.496, 12.317], [0.154, 4.99, 20.922], [2.445, 7.003, 15.046], [3.797, 4.675, 13.068], [4.662, 0.831, 14.333], [3.286, 1.35, 13.253], [2.798, 2.072, 17.37], [2.458, 5.448, 14.324], [7.452, 9.041, 15.772], [6.176, 4.649, 17.271], [1.278, 9.389, 15.232], [8.963, 10.09, 15.853]]}, "structure_after_r2SCAN": {"cell_angstrom": [10.5, 10.5, 30.0], "elements": "Si O Si O O O O O O Si O O Si O O O Si O O O Si O O O Si O O O O O Si O Si Si Si Si Si Si O O O O O Si Si O O O Si O O Si O Si Si O O Si O Si O O O O Si O O O O O Si O O Hf O O O O O O O O Hf Hf O Hf O O Hf O O O O O O O O O Hf Hf Hf Hf Hf Hf Hf O Hf O O O O O Hf Hf Hf Hf O O O Hf O O O Hf O O O Hf O O O O O Hf Hf O O O O Hf O Hf O O O Hg O O O O O O O Mo Hg O Hg O O O Mo O O Mo Mo O Hg O", "tags": "001010011000010001111111000001010000111000110110110101100110010001101110211221221112112121212112221212111221111211212211222211222212122112121221111111111111111111111111", "positions_angstrom": [[4.132, 8.754, 5.997], [2.688, 8.373, 5.295], [9.043, 7.259, 11.319], [7.721, 10.191, 6.358], [8.012, 7.132, 12.554], [3.812, 10.216, 6.604], [1.936, 1.716, 6.115], [3.939, 2.961, 10.242], [5.699, 8.85, 10.953], [5.612, 3.394, 6.708], [0.353, 2.418, 8.205], [10.269, 0.332, 6.711], [8.254, 7.881, 8.532], [9.097, 2.684, 10.369], [8.756, 3.938, 7.967], [3.432, 5.638, 8.415], [9.342, 2.672, 8.798], [3.388, 9.347, 12.116], [1.606, 6.129, 12.674], [6.545, 2.866, 10.825], [4.208, 8.242, 11.239], [5.341, 5.056, 10.67], [8.441, 1.613, 12.561], [1.552, 6.094, 10.031], [0.407, 1.832, 6.666], [3.043, 1.366, 8.384], [9.001, 9.326, 8.515], [4.945, 4.82, 6.285], [0.233, 7.231, 5.616], [9.849, 5.881, 11.251], [9.237, 6.753, 6.055], [3.43, 7.945, 9.862], [8.638, 3.799, 6.34], [2.546, 6.866, 9.04], [3.883, 5.871, 6.86], [1.753, 7.31, 6.142], [0.915, 5.433, 11.383], [7.832, 1.942, 11.084], [7.355, 0.451, 10.525], [9.83, 2.774, 5.839], [2.514, 5.866, 5.965], [5.71, 3.415, 8.313], [2.266, 0.933, 10.935], [9.303, 0.897, 16.216], [7.04, 8.724, 6.139], [1.124, 4.513, 14.811], [0.248, 1.145, 19.89], [8.46, 1.379, 8.32], [5.393, 3.608, 9.927], [10.018, 8.517, 11.563], [4.424, 7.41, 6.885], [7.675, 5.953, 13.602], [5.634, 8.903, 5.334], [4.943, 5.45, 12.216], [2.469, 0.159, 12.347], [9.16, 6.843, 7.678], [8.917, 5.226, 5.627], [3.435, 1.47, 9.921], [8.073, 7.382, 10.022], [3.354, 1.25, 6.816], [6.888, 8.104, 7.66], [0.947, 3.829, 11.548], [7.098, 3.296, 6.043], [4.581, 2.198, 6.304], [8.854, 0.055, 7.47], [4.737, 0.525, 10.07], [5.754, 0.506, 12.528], [1.863, 7.658, 7.762], [6.209, 5.399, 13.241], [4.435, 6.983, 12.176], [5.896, -0.06, 11.002], [8.114, 7.74, 5.392], [9.371, 1.27, 24.213], [7.056, 1.177, 18.86], [6.931, 8.601, 16.935], [6.562, 1.268, 24.263], [9.372, 4.772, 24.211], [8.301, 8.159, 20.654], [1.632, 3.019, 22.452], [4.127, 8.269, 24.214], [5.792, 6.633, 18.64], [10.642, 0.76, 17.125], [1.835, 8.082, 18.585], [10.666, 10.017, 23.84], [6.53, 9.646, 14.431], [4.469, 2.892, 20.131], [4.122, 1.275, 24.209], [2.932, 4.814, 20.652], [8.0, 1.27, 22.74], [5.511, 8.32, 20.498], [4.163, 6.518, 22.254], [5.358, 1.896, 15.241], [9.378, 8.271, 24.214], [2.699, 9.962, 18.688], [5.728, 10.039, 18.67], [4.119, 4.772, 24.215], [6.561, 4.768, 24.265], [4.157, 3.026, 22.254], [6.988, 4.877, 18.756], [5.416, 6.519, 23.84], [6.928, 8.299, 19.055], [2.751, 4.77, 22.738], [9.674, 2.977, 20.109], [9.61, 6.482, 20.105], [4.438, 6.56, 20.143], [6.882, 3.02, 22.451], [10.669, 6.519, 23.836], [1.277, 8.458, 16.817], [8.295, 6.515, 18.617], [8.306, 1.304, 20.6], [3.016, 6.378, 18.655], [9.408, 3.018, 22.257], [1.731, 1.227, 18.262], [4.448, 3.206, 16.698], [7.999, 4.77, 22.74], [4.291, 10.068, 20.101], [9.411, 10.018, 22.256], [1.313, 4.77, 24.262], [5.582, 2.572, 18.422], [9.627, 10.021, 20.214], [1.312, 1.268, 24.267], [6.568, 8.271, 24.266], [6.886, 10.018, 22.448], [5.412, 3.02, 23.838], [3.312, 3.842, 18.474], [5.531, 4.691, 20.208], [6.887, 6.521, 22.454], [5.419, 10.018, 23.838], [1.635, 10.02, 22.452], [4.162, 10.016, 22.257], [0.855, 3.262, 18.607], [9.412, 6.521, 22.254], [2.996, 1.43, 20.338], [2.754, 8.27, 22.74], [2.748, 1.27, 22.741], [8.265, 3.106, 18.73], [8.344, 4.822, 20.582], [1.638, 6.521, 22.446], [0.23, 8.364, 19.8], [10.662, 3.018, 23.84], [3.704, 4.435, 15.474], [8.004, 8.27, 22.741], [1.319, 8.268, 24.263], [3.014, 8.209, 20.537], [5.574, 1.239, 20.524], [7.898, 3.519, 15.703], [9.45, 2.087, 15.116], [4.087, 9.858, 15.094], [8.296, 9.913, 18.814], [0.625, 6.127, 18.556], [8.656, 4.755, 13.928], [1.174, 10.3, 13.228], [7.713, 6.986, 14.964], [1.786, 4.799, 19.138], [10.325, 3.169, 13.224], [7.867, 1.103, 16.939], [9.333, 10.27, 12.22], [0.409, 4.727, 20.523], [2.695, 6.889, 14.972], [3.765, 4.598, 12.885], [4.852, 0.566, 14.186], [3.367, 1.19, 13.308], [3.039, 1.796, 16.959], [2.514, 5.368, 14.218], [7.637, 8.746, 15.395], [6.392, 4.408, 16.872], [1.416, 9.239, 14.99], [9.141, 9.826, 15.475]]}, "run_times": ["melt and quench of 2 cells with the learned potential PET-MAD, 64 runs (168 atoms): 3,523 to 6,731 s each on 4 vCPUs (AMD EPYC, Intel Xeon).", "r²SCAN relaxation, 121 runs (168 atoms): 166 to 1,417 s each on 16 vCPUs (AMD EPYC, Intel Xeon).", "HSE06 single point, 3 runs (168 atoms): 482 to 1,076 s each on 16 vCPUs (AMD EPYC, Intel Xeon)."]}